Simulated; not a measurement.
{"formula": "KGa(SeO3)2", "space_group": "Pnma", "property": "orbital make-up of the electronic states", "method": {"name": "r²SCAN, with Löwdin's projections of the states", "program": "our DFT code", "known_error": "In our tests on 61 crystals, our DFT code and VASP agreed within 0.05 eV on a centre and 1 point on a share nine times in ten, but another choice of orbitals often changes a share by 10 to 60% of itself, and typically moves a centre by 0.1 eV, or by 0.3 for an early metal's d and 0.7 for a metal's p."}, "notes": ["Our DFT code projects the states on free atoms' orbitals, made orthogonal by Löwdin's method, and our own script averages over energy, so counts and shares are approximate.", "A shell's centre is the mean energy of the middle 80% of its filled states, over all its element's atoms, and its marks are the means around their 10% and 90% points. Its count includes its share of the bonds, so a formally empty shell has one too.", "What a shell has below the lowest energy that is counted, as in the 2s bands of N, O and F, is left out, so its count can be short.", "Energies are from the valence-band top, and states are counted down to −12 eV, or −17 for K 3p and Ga 4s. A shell may have gaps between its marks, so its centre is a mean and needn't be a level. Weight in a distant band can pull a mark far out, and the centre too.", "The shares of the highest filled and the lowest empty state are means over any states that are degenerate with them. Those within 0.3 eV can differ, since a flatter band nearby can outweigh that state.", "The rest of the states lies in shells that aren't named, such as most elements' outer s, or in no orbital, as between the atoms. Most metals' empty p shells aren't projected on, so their neighbours' counts and shares take in part of that weight.", "These states are calculated without spin–orbit coupling, which would split Se 4p.", "The remaining notes are on the crystal's structure and ground state.", "The gap in r²SCAN is typically 20 to 30% too narrow, by our tests."], "values": {"filled_shells": {"K 3p": {"electrons_per_atom": 6.0, "centre_eV": -11.11, "lower_mark_eV": -11.2, "upper_mark_eV": -10.8}, "Ga 4s": {"electrons_per_atom": 0.5, "centre_eV": -6.6, "lower_mark_eV": -10.1, "upper_mark_eV": -3.2}, "Ga 4p": {"electrons_per_atom": 0.8, "centre_eV": -4.7, "lower_mark_eV": -8.4, "upper_mark_eV": -2.1}, "Se 4p": {"electrons_per_atom": 2.1, "centre_eV": -4.74, "lower_mark_eV": -6.9, "upper_mark_eV": -0.9}, "O 2p": {"electrons_per_atom": 4.9, "centre_eV": -2.52, "lower_mark_eV": -6.3, "upper_mark_eV": -0.6}}, "shares_within_0.3_eV_of_the_valence_band_top_percent": {"O 2p": 75, "Se 4p": 12, "the rest": 13}, "shares_within_0.3_eV_of_the_conduction_band_bottom_percent": {"Ga 4s": 30, "Se 4p": 25, "O 2p": 13, "Ga 4p": 1, "the rest": 31}, "shares_of_the_highest_filled_state_percent": {"O 2p": 71, "Se 4p": 14, "the rest": 15}, "shares_of_the_lowest_empty_state_percent": {"Ga 4s": 32, "Se 4p": 25, "O 2p": 10, "the rest": 33}}, "structure": {"cell": {"a": 14.98, "b": 5.343, "c": 7.339}, "sites": [["K", "4c", 0.1111, 0.25, 0.0708], ["Ga", "4c", 0.3722, 0.25, 0.1909], ["Se", "4c", 0.0231, 0.25, 0.6155], ["Se", "4c", 0.2253, 0.25, 0.494], ["O", "4c", 0.3371, 0.25, 0.4488], ["O", "4c", 0.4113, 0.25, 0.93], ["O", "8d", 0.0333, 0.003, 0.7608], ["O", "8d", 0.2208, 0.005, 0.6432]], "relaxed_in": "r²SCAN", "starting_structure": "a measured one from the Crystallography Open Database"}, "ground_state": {"method": "r²SCAN", "program": "our DFT code", "energy_above_hull_meV_per_atom": 0, "magnetic_order": "none"}, "notes_on_the_results": {"notes": ["The highest energy at which K 3p holds most of the states is −10.90 eV, with no empty range between that and the next filled states."]}, "run_times": {"this_property": ["Our DFT code, r²SCAN single point with density of states (40 atoms, 60 k-points, 352-point k-mesh for the density of states): 97 s on 16 vCPUs (AMD EPYC)."]}}